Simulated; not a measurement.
{"series": "Capture at the levels of Al_B in bulk hexagonal BN", "what_changes": "the charge", "about": "These values are gathered from the members' own records, and the series may have further members that aren't given here. A pair of members is compared in the methods that have both. The methods disagree on it if two put it in opposite orders, each by more than any stated margin, and it's otherwise too close to tell if one is within that margin. Signs are counted likewise. A percentage is null where the mean size is within the margin. Agreement between methods doesn't show that they're right.", "quantities": [{"quantity": "the level above the valence band, in eV", "methods_and_checks": ["DFT, in supercells of 120 to 224 sites, with the screened hybrid HSE06, r²SCAN with 1/ε∞ of exact exchange (DD-r²SCAN), the middle-range hybrid HISS and plain r²SCAN. Each has its own band edges and its own curves, along the line between the two charges' minima. A small v is a vacancy. HSE06's levels passed their lab check, missing 55 measured ones, mostly in Si, Ge and GaN, by 0.13 eV on average (10% of the gap), while HISS's and r²SCAN's failed it. HSE06's differences within a host missed by 0.14 eV, nearly their own mean size, its only three in oxides were about 0.4 eV too shallow, and no gate oxide or silicon nitride was checked."], "members": [{"member": "(0/-1)", "note": "-1 is never the stable charge. Its own record has further notes.", "HSE06": 5.21, "DD-r²SCAN": 5.86, "HISS": 5.84, "r²SCAN": 4.56}, {"member": "(-1/-2)", "note": "-1 is never the stable charge.", "HSE06": 5.14, "DD-r²SCAN": 5.9, "HISS": 5.76, "r²SCAN": 4.61}], "agreement": {"margin": 0.03, "all methods": {"on_each_member's_sign": {"disagree": 0}, "on_each_pair's_order": {"agree": 0}}, "DD-r²SCAN against HSE06": {"on_each_member's_sign": {"disagree": 0}, "on_each_pair's_order": {"agree": 0}, "mean_difference": 0.705, "mean_absolute_difference_as_percent_of_the_mean_size": 13.6, "mean_absolute_difference_in_changes_between_members_as_percent_of_their_mean_size": 157.1}, "HISS against HSE06": {"on_each_member's_sign": {"disagree": 0}, "on_each_pair's_order": {"disagree": 0}, "mean_difference": 0.625, "mean_absolute_difference_as_percent_of_the_mean_size": 12.1, "mean_absolute_difference_in_changes_between_members_as_percent_of_their_mean_size": 14.3}, "r²SCAN against HSE06": {"on_each_member's_sign": {"disagree": 0}, "on_each_pair's_order": {"agree": 0}, "mean_difference": -0.59, "mean_absolute_difference_as_percent_of_the_mean_size": 11.4, "mean_absolute_difference_in_changes_between_members_as_percent_of_their_mean_size": 171.4}}}, {"quantity": "the mean of the two charges' relaxation energies, in eV", "methods_and_checks": ["DFT, in supercells of 120 to 224 sites, with the screened hybrid HSE06, r²SCAN with 1/ε∞ of exact exchange (DD-r²SCAN), the middle-range hybrid HISS and plain r²SCAN. Each has its own band edges and its own curves, along the line between the two charges' minima. A small v is a vacancy. These missed their lab check: 20 in HSE06, mostly in GaN, were too large by 0.17 eV on average (53% of their mean), as an offset and not a factor, though changes within a host were good to 28%."], "members": [{"member": "(0/-1)", "note": "-1 is never the stable charge. Its own record has further notes. HSE06's, HISS's and r²SCAN's rest on an extended curve. In DD-r²SCAN the relaxation energy of Al_B(-1) is from a calculated point that the curves leave out, where the carrier has partly spread.", "DD-r²SCAN": 1.54}, {"member": "(-1/-2)", "note": "-1 is never the stable charge.", "HSE06": 1.04, "DD-r²SCAN": 1.13, "HISS": 1.16, "r²SCAN": 0.98}]}, {"quantity": "the classical barrier to capturing an electron, in eV, where the level is in the gap and the curves give one under 2.5", "methods_and_checks": ["DFT, in supercells of 120 to 224 sites, with the screened hybrid HSE06, r²SCAN with 1/ε∞ of exact exchange (DD-r²SCAN), the middle-range hybrid HISS and plain r²SCAN. Each has its own band edges and its own curves, along the line between the two charges' minima. A small v is a vacancy. These missed their lab check: half of 16 in HSE06 were 0.12 to 2.3 eV where the measured activation energy is under 0.09, so a high one doesn't show that the real capture is slow."], "members": [{"member": "(0/-1)", "note": "-1 is never the stable charge. Its own record has further notes. HSE06's, DD-r²SCAN's, HISS's and r²SCAN's rest on an extended curve.", "DD-r²SCAN": 0.08}, {"member": "(-1/-2)", "note": "-1 is never the stable charge.", "DD-r²SCAN": 0.02}]}]}